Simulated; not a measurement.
{"formula": "YAg2Zn4", "space_group": "I4/mmm", "property": "optical response and colour of a metal", "method": {"name": "r²SCAN", "program": "dft", "known_error": "In our tests on 21 metals, its reflectance near 633 nm missed the measured one by 4 percentage points in the median, but by 19 to 28 in copper, TiN and AuAl₂, and in an earlier test by 38 in VN."}, "notes": ["The spectrum is that of independent particles, without local fields or spin–orbit coupling. The free electrons' damping isn't calculated, but taken as 0.1 eV. The transitions between bands are smeared by 0.1 eV, and their lifetimes, which would smooth peaks and dips, are left out.", "A reflectance is a flat surface's at normal incidence, and the colour is that of its mirror reflection in daylight. They and ε are means over polarisations. The film is free-standing and has that mean ε, and the sunlight is AM1.5G. The sphere is far smaller than the wavelength, and a value for a range is a mean over photon energy. The dip is the lowest clear local minimum from 390 to 750 nm, and its place is only rough.", "r²SCAN puts the filled d bands of Ag too high, so any transitions from them begin too low, in a true metal by some tenths of an eV.", "The lowest plasmon is taken as the first energy at which ε₁ rises through zero with an ε₂ under 2, or under 5 if that zero is sharp. The strongest peak of energy loss can lie far higher. Over 8 eV ε₁ often grazes zero, so the plasmon can be many eV wide, and another zero could have counted. Its energy hasn't been tested against measurement."], "structure": {"cell": {"a": 6.688, "c": 5.351}, "sites": [["Y", "2a", 0, 0, 0], ["Ag", "4d", 0, 0.5, 0.25], ["Zn", "8h", 0.3114, 0.3114, 0]], "relaxed_in": "r²SCAN", "starting_structure": "a calculated one from the Alexandria database"}, "values": {"unscreened_plasma_energy_of_free_electrons_eV": 5.26, "least_unscreened_plasma_energy_over_polarisations_eV": 4.95, "polarisation_of_plasmon_and_onset": "along c", "lowest_plasmon_eV": 11.64, "interband_onset_eV": null, "reflectance_percent": {"450 nm": 55, "550 nm": 56, "633 nm": 57, "650 nm": 58}, "permittivity_at_633_nm": {"ε1": -3.6, "ε2": 20}, "dip_in_reflectance": {"wavelength_nm": 470, "reflectance_percent": 53}, "interband_ε2": {"0.5 eV": 40, "0.75 eV": 27, "1 eV": 29, "1.25 eV": 35, "1.5 eV": 24, "2 eV": 19, "3 eV": 16, "5 eV": 5.3}, "plasmonic_quality_−ε1/ε2_at_633_nm": 0.18, "colour_CIELAB": {"L*": 80, "a*": 0, "b*": 1, "C*": 1}, "sunlight_absorbed_by_an_opaque_piece_percent": 37, "daylight_through_a_10_nm_film_percent": 23, "width_of_hyperbolic_range_eV": 0.0, "absorption_of_a_small_sphere_in_water_um2_per_um3": {"400 to 700 nm": 15, "700 to 1350 nm": 5.0}, "mean_interband_ε2_from_800_to_2500_nm": 31}, "ground_state": {"method": "r²SCAN", "program": "dft", "energy_above_hull_meV_per_atom": 46, "magnetic_order": "none"}, "notes_on_the_results": {"notes": ["The free electrons' plasma energy is 5.26 eV (4.9 across c and 5.8 along c). The plasmon is given for light polarised along c, where the crystal conducts best. With the transitions between bands, the lowest plasmon lies at 11.64 eV, where that polarisation's ε₁ rises through zero and ε₂, with the free electrons' part, is 1.0.", "Up to 8 eV, the mean ε₂ of the transitions between bands has a local peak of 42 at 1.2 eV. For light polarised along c, the ε₂ of the transitions between bands is already over 1 at 0.3 eV, the lowest energy that is looked at, so no onset is given. A clear window, in which it stays under 1 just above the plasmon, is looked for only where the plasmon lies under 5 eV.", "The absorption of a small sphere of it in water has no strong, clear peak between 0.5 and 5 eV, but rises to 96 μm² per μm³ by 5 eV. The sphere's plasmon needs ε₁ near −3.5 and a small ε₂.", "From 0.90 eV to 1.14 eV, ε₁ is negative for one polarisation and positive for another. But to count as hyperbolic it has to be larger in size than ε₂ in both, and no such range is 0.05 eV wide. Within that stretch it comes nearest at 1.00 eV, where ε is 12 + 36i across c and −21 + 25i along c."]}, "run_times": {"this_property": ["r²SCAN single point with independent-particle optics (7 atoms, 8×8×8 k-mesh, 91 bands, k·p interpolation between the k-points): 63 s on 4 vCPUs (AMD EPYC)."]}}